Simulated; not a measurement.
{"formula": "TaON", "space_group": "P2_1/c", "property": "Raman spectrum", "method": {"name": "harmonic modes at Γ, from force constants, Born charges and Raman tensors by perturbation theory in r²SCAN, with Placzek's formula for a powder's areas at 532 nm and 300 K, off resonance", "program": "Our DFT code, with our own scripts for the modes, their symmetries and their areas", "known_error": "In our tests on 40 insulators, half of 110 measured Raman lines were met within 1.4%, and nine in ten within 7%; the line of largest area was the one that is measured strongest in 8 of 10 crystals (whose spectra we took from memory), and no efficiency was set against a measured one."}, "notes": ["Strongest means of largest area. Widths aren't calculated, and a narrow line may stand taller.", "The values leave out spin–orbit coupling.", "The remaining notes are on the crystal's structure and ground state.", "The gap in r²SCAN is typically 20 to 30% too narrow, by our tests."], "caution": "Some of these results are doubtful; see the notes after them.", "structure": {"cell": {"a": 4.972, "b": 5.035, "c": 5.186, "beta": 99.64}, "sites": [["Ta", "4e", 0.207, 0.0453, 0.2839], ["O", "4e", 0.4378, 0.1742, 0.653], ["N", "4e", 0.0557, 0.744, 0.5211]], "relaxed_in": "r²SCAN", "starting_structure": "a measured one from the Crystallography Open Database"}, "values": {"lines_allowed_by_symmetry": 18, "strongest_line_cm-1": 130, "strongest_line_percent_of_area": 18, "strongest_line_efficiency_1e-9_per_cm_per_sr": 740, "total_efficiency_1e-9_per_cm_per_sr": 4200, "lines": [{"frequency_cm-1": 130, "symmetry": "Ag", "area_percent_of_strongest": 100, "kinetic_energy_and_motion": "Ta 86%"}, {"frequency_cm-1": 144, "symmetry": "Ag", "area_percent_of_strongest": 78, "kinetic_energy_and_motion": "Ta 98%"}, {"frequency_cm-1": 145, "symmetry": "Bg", "area_percent_of_strongest": 2, "kinetic_energy_and_motion": "Ta 99%"}, {"frequency_cm-1": 175, "symmetry": "Bg", "area_percent_of_strongest": 8, "kinetic_energy_and_motion": "Ta 99%"}, {"frequency_cm-1": 186, "symmetry": "Ag", "area_percent_of_strongest": 24, "kinetic_energy_and_motion": "O 84%"}, {"frequency_cm-1": 260, "symmetry": "Ag", "area_percent_of_strongest": 22, "kinetic_energy_and_motion": "Ta 90%"}, {"frequency_cm-1": 262, "symmetry": "Bg", "area_percent_of_strongest": 14, "kinetic_energy_and_motion": "Ta 98%"}, {"frequency_cm-1": 377, "symmetry": "Bg", "area_percent_of_strongest": 5, "kinetic_energy_and_motion": "O 98%"}, {"frequency_cm-1": 415, "symmetry": "Ag", "area_percent_of_strongest": 76, "kinetic_energy_and_motion": "N 53%, O 39%; stretches Ta–N and Ta–O"}, {"frequency_cm-1": 426, "symmetry": "Ag", "area_percent_of_strongest": 38, "kinetic_energy_and_motion": "N 67%, O 31%; stretches Ta–N"}, {"frequency_cm-1": 501, "symmetry": "Bg", "area_percent_of_strongest": 34, "kinetic_energy_and_motion": "N 78%, O 22%; stretches Ta–N"}, {"frequency_cm-1": 502, "symmetry": "Ag", "area_percent_of_strongest": 26, "kinetic_energy_and_motion": "O 53%, N 46%; stretches Ta–O and Ta–N"}, {"frequency_cm-1": 524, "symmetry": "Bg", "area_percent_of_strongest": 15, "kinetic_energy_and_motion": "O 87%; stretches Ta–O"}, {"frequency_cm-1": 658, "symmetry": "Ag", "area_percent_of_strongest": 63, "kinetic_energy_and_motion": "O 65%, N 34%; stretches Ta–O"}, {"frequency_cm-1": 692, "symmetry": "Bg", "area_percent_of_strongest": 8, "kinetic_energy_and_motion": "N 68%, O 31%; stretches Ta–N and Ta–O"}, {"frequency_cm-1": 740, "symmetry": "Bg", "area_percent_of_strongest": 23, "kinetic_energy_and_motion": "N 56%, O 44%; stretches Ta–N and Ta–O"}, {"frequency_cm-1": 760, "symmetry": "Ag", "area_percent_of_strongest": 26, "kinetic_energy_and_motion": "N 88%; stretches Ta–N"}, {"frequency_cm-1": 845, "symmetry": "Bg", "area_percent_of_strongest": 2, "kinetic_energy_and_motion": "N 83%, O 17%; stretches Ta–N"}], "optical_modes_by_where_symmetry_allows_them": {"Raman": "9Ag + 9Bg", "infrared": "8Au + 7Bu"}, "mean_electronic_permittivity": 7.89}, "ground_state": {"method": "r²SCAN", "program": "our DFT code", "energy_above_hull_meV_per_atom": 0, "magnetic_order": "none"}, "notes_on_the_results": {"notes": ["With a least direct gap of only 2.58 eV in r²SCAN, the Raman strengths are rough, and in our test a gap of 1.2 eV gave ZnO the wrong strongest line. They grow fast as a gap narrows, so any error in the gap shows in them, and a laser of 2.33 eV that is near the real gap, or above it, gives other strengths, by resonance.", "A separate calculation of its harmonic spectrum, by frozen waves, found no imaginary mode at its own wavevectors.", "The remaining notes are on the crystal's structure and ground state.", "Only estimates put some other structures of this formula higher, so one may still be lower. They rest partly on a stored DFT result in ABINIT's r²SCAN, shifted by a fit to the scale of our DFT code's r²SCAN, and partly on a structure that a learned potential relaxed, and DFT didn't."]}, "run_times": {"this_property": ["Our DFT code, r²SCAN DFPT Γ-point phonons, permittivity and Born charges with their ground state (12 atoms, 120 k-points, further k-points of its own for the field's response): 18 s on 16 vCPUs (AMD EPYC).", "Our DFT code, r²SCAN DFPT Raman tensors and χ⁽²⁾ with their ground state (12 atoms, 5×5×5 k-mesh, 5×5×5 k-mesh for the density and further k-points of its own for the field's response): 54 s on 16 vCPUs (AMD EPYC).", "Together these used 19 vCPU-minutes."]}}